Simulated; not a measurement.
{"formula": "Ca5Sb2Te2", "space_group": "Cmce", "property": "relaxed structure and formation energy", "method": {"name": "r²SCAN+rVV10", "program": "dft", "known_error": "On compounds with a large volume per atom in our tests, it missed measured formation enthalpies by 0.06 eV per atom and volumes by 1.7% on average. Its competing phases and elements may have used any of our builds. Put on one zero, their energies agreed within 0.13 meV per atom in nine of ten, but about one magnetic run in fifty ended in another state."}, "notes": ["A learned potential took the relaxation's first steps, and DFT finished it. No distortion of lower symmetry was looked for, except any that an order of spins or orbitals brings, so the crystal may be unstable against one.", "The values with spin–orbit coupling rest on a further run, with no atom moved. All the others leave it out.", "The hull is built from a list of measured and predicted phases of these elements, in the same method. Most of those were relaxed by a learned potential and then loosely by DFT, which in a few left the potential's cell as it was.", "A label such as Ca1 counts that element's sites, in the structure's order.", "The formation energy is relative to fcc Ca, rhombohedral Sb and trigonal Te.", "Our list of phases has no other structure of this formula, so none was compared.", "Without spin–orbit coupling, a narrow gap in r²SCAN+rVV10 of a compound of Sb, Te, Hg or Tl can be too wide as well as too narrow.", "With spin–orbit coupling a gap in r²SCAN+rVV10 is usually too narrow, so it needn't be nearer the real one than the gap without."], "values": {"formation_energy_eV_per_atom": -1.516, "energy_above_hull_meV_per_atom": 33, "cohesive_energy_eV_per_atom": 3.92, "band_gap_eV": 0.99, "gap_is_direct": true, "least_direct_gap_eV": 0.99, "density_g_per_cm3": 4.15, "volume_Å3_per_atom": 31.06, "magnetic_order": "none", "formation_energy_with_spin_orbit_eV_per_atom": -1.512, "band_gap_with_spin_orbit_eV": 0.83, "least_direct_gap_with_spin_orbit_eV": 0.83, "dimensions_of_bonding": 3, "is_polar": false, "nearest_neighbours_Å": {"Ca–Sb": 3.06, "Ca–Te": 3.15}, "neighbours": {"Ca1": "2 Te at 3.15 Å and 4 Sb (2 at 3.22 and 2 at 3.23 Å)", "Ca2": "3 Sb (1 at 3.06, 1 at 3.26 and 1 at 3.27 Å), 3 Te (1 at 3.17, 1 at 3.42 and 1 at 3.47 Å) and 1 Ca at 3.64 Å", "Sb": "8 Ca at 3.06 to 3.27 Å", "Te": "7 Ca at 3.15 to 3.47 Å"}, "shortest_distances_of_other_pairs_Å": {"Sb–Sb": 3.72}, "lowest_mixture_of_other_formulas": [{"formula": "Ca4Sb2Te", "space_group": "I-42d", "share_of_atoms": 0.778, "formation_energy_eV_per_atom": -1.441, "structure_is_from": "Alexandria"}, {"formula": "CaTe", "space_group": "Fm-3m", "share_of_atoms": 0.222, "formation_energy_eV_per_atom": -1.927, "structure_is_from": "the Materials Project"}], "energy_above_that_mixture_meV_per_atom": 33}, "structure": {"cell": {"a": 15.425, "b": 8.492, "c": 8.535}, "sites": [["Ca", "4a", 0, 0, 0], ["Ca", "16g", 0.128, 0.1533, 0.3506], ["Sb", "8f", 0, 0.1542, 0.6547], ["Te", "8d", 0.2039, 0, 0]], "relaxed_in": "r²SCAN+rVV10", "before_relaxation": {"source": "a calculated one from the Alexandria database", "space_group": "Cmce", "cell": {"a": 15.542, "b": 8.553, "c": 8.601}, "sites": [["Ca", "4a", 0, 0, 0], ["Ca", "16g", 0.1281, 0.1539, 0.3503], ["Sb", "8f", 0, 0.1534, 0.6538], ["Te", "8d", 0.2039, 0, 0]]}}, "notes_on_the_results": {"notes": ["Through its 2 Te, Ca1 shares corners with 12 Ca (Ca–Te–Ca 70 to 145°). Through its 3 Te, Ca2 shares edges with 2 Ca, and corners with 14 Ca (Ca–Te–Ca 70 to 145°). That count leaves out Sb.", "The relaxed crystal is itself among the listed phases, one from Alexandria.", "No moments survive from a start with parallel spins.", "The band gap is direct, at Γ."]}, "run_times": {"relaxation_and_ground_state": ["The learned potential PET-MAD, first guess at the structure, which DFT may not use (18 atoms): 10 s on 4 vCPUs (Intel Xeon).", "r²SCAN+rVV10 single point, 3 runs (18 atoms): from 15 s (3×3×3 k-mesh) to 24 s (3×3×3 k-mesh, spin-polarised) on 4 vCPUs, summing to 60 s.", "r²SCAN+rVV10 relaxation, 2 runs (18 atoms): 10 s (36 k-points, 2 steps) and 54 s (3×3×3 k-mesh, 5 steps) on 4 vCPUs (AMD EPYC).", "r²SCAN+rVV10 single point with band energies, 2 runs (18 atoms, 48 k-points): 20 s (bands at 4 k-points) and 1.7 min (bands at 63 k-points) on 4 vCPUs (Intel Xeon).", "r²SCAN+rVV10+SOC single point with band energies (18 atoms, 3×3×3 k-mesh, bands at 9 k-points): 96 s on 4 vCPUs (Intel Xeon Platinum 8259CL).", "r²SCAN+rVV10+SOC single point with band energies (18 atoms, 3×3×3 k-mesh, with a search for the band edges over many further k-points): 4 s on one H100 GPU.", "Together these used 24 vCPU-minutes and 4 s of an H100."]}}